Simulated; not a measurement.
{"formula": "Rb5AuH4", "space_group": "C2/m", "property": "effective masses", "method": {"name": "r²SCAN+rVV10 without spin–orbit coupling or phonons, as the bare bands' conductivity masses, averaged over each edge's carriers at 300 K", "program": "The DFT code and BoltzTraP2 26.3.1", "known_error": "In our tests against HSE06 with spin–orbit coupling, r²SCAN's mean masses were 8% off for the electrons of 12 semiconductors and 13% off for the holes of nine, which were mostly too light."}, "notes": ["A carrier's mass is the harmonic mean over directions.", "The distance to the next band is the least at one k-point, among the states within 0.1 eV of the edge.", "Spin–orbit coupling on its heavy atoms can change the masses markedly.", "Coordinates of k are in the reciprocal axes of the conventional cell.", "The remaining notes are on the crystal's structure and ground state.", "The gap in r²SCAN+rVV10 is typically 20 to 30% too narrow, by our tests."], "values": {"electron_mass_mₑ": 0.49, "electron_masses_by_direction_mₑ": {"along b": 0.28, "at 19° from [101]": 0.71, "along [10−1]": 0.9}, "electron_density_of_states_mass_mₑ": 0.92, "effective_density_of_conduction_states_at_300_K_per_cm3": 2.2e+19, "conduction_bottom_at": "zone-boundary point k = (0.5, 0.5, −0.5)", "distance_to_the_next_conduction_band_eV": 0.77, "hole_mass_mₑ": 1.1, "hole_masses_by_direction_mₑ": {"along b": 0.8, "at 14° from the normal to the bc plane": 1.1, "at 14° from c": 1.5}, "hole_density_of_states_mass_mₑ": 2.6, "effective_density_of_valence_states_at_300_K_per_cm3": 1.1e+20, "valence_top_at": "zone-boundary point k = (0.5, 0.5, −0.5)", "distance_to_the_next_valence_band_eV": 0.07}, "structure": {"cell": {"a": 14.436, "b": 4.307, "c": 10.807, "beta": 119.31}, "sites": [["Rb", "2a", 0, 0, 0], ["Rb", "4i", 0.2072, 0, 0.8194], ["Rb", "4i", 0.386, 0, 0.6202], ["Au", "2c", 0, 0, 0.5], ["H", "4i", 0.2007, 0, 0.2871], ["H", "4i", 0.4036, 0, 0.0961]], "relaxed_in": "r²SCAN+rVV10", "starting_structure": "a calculated one from the Alexandria database"}, "ground_state": {"method": "r²SCAN+rVV10", "program": "dft", "energy_above_hull_meV_per_atom": 43, "magnetic_order": "none"}, "run_times": {"this_property": ["r²SCAN+rVV10 single point with band energies, 6 runs (10 atoms, 36 k-points): from 3 s (bands at 54 k-points) to 12 s (bands at 258 k-points) on 16 vCPUs, summing to 45 s.", "BoltzTraP2, band interpolation and Boltzmann transport (10 atoms, 5 bands, 603 irreducible k-points): 36 s on 4 vCPUs (AMD EPYC).", "Together these used 14 vCPU-minutes."]}}